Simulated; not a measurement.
{"formula": "CaLaRhGe2", "space_group": "C2/m", "property": "band gap", "method": {"name": "HSE06, without phonons or spin–orbit coupling", "program": "dft", "known_error": "In our tests HSE06 closed several narrow gaps, of up to 0.3 eV, and an optical one of 0.75 eV. A zero can also be false where the real crystal has a lower symmetry."}, "values": {"band_gap_eV": 0.0}, "structure": {"cell": {"a": 10.767, "b": 4.368, "c": 11.001, "beta": 115.97}, "sites": [["Ca", "4i", 0.0948, 0, 0.3989], ["La", "4i", 0.2975, 0, 0.8414], ["Rh", "4i", 0.4339, 0, 0.1809], ["Ge", "4i", 0.0463, 0, 0.9152], ["Ge", "4i", 0.3883, 0, 0.387]], "relaxed_in": "r²SCAN", "starting_structure": "a calculated one from the Open Quantum Materials Database"}, "ground_state": {"method": "r²SCAN", "program": "dft", "energy_above_hull_meV_per_atom": 55, "band_gap_eV": 0.0, "magnetic_order": "none"}, "run_times": {"this_property": ["HSE06 single point with band energies (10 atoms, 100 k-points, bands at 13 k-points): 52 s on 16 vCPUs (AMD EPYC)."]}}